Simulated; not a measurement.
{"formula": "La5Ag3", "space_group": "P4/mmm", "property": "plasma frequency and Fermi velocity", "method": {"name": "r²SCAN", "program": "The DFT code and BoltzTraP2 26.3.1", "known_error": "In our tests on 28 metals, its plasma frequencies missed the measured ones by 13% in the median and were mostly too high, most of all in the magnets Fe and FeSn, at 1.7 and 2.6 times the measured."}, "notes": ["BoltzTraP2 interpolated the bands from 819 irreducible k-points. The sums over the Fermi surface are at 300 K, without spin–orbit coupling. The plasma frequency is Drude's, unscreened. All electrons are taken to have one mean free path λ, which isn't calculated. Correlations that make electrons heavier are left out.", "These are the figures of the magnetic order that is given, and can change much with that order.", "The remaining notes are on the crystal's structure and ground state.", "r²SCAN can give a metal moments that are too large, or that the real one lacks, and can choose the wrong order."], "caution": "The crystal's structure or ground state is in some doubt; see the notes after the results.", "values": {"plasma_frequency_eV": 3.12, "rms_fermi_velocity_1e5_m_per_s": 3.45, "resistivity_times_mean_free_path_1e-16_ohm_m2": 18.6, "lowest_plasma_frequency_eV": 0.77, "highest_plasma_frequency_eV": 3.79, "resistivity_times_mean_free_path_along_best_axis_1e-16_ohm_m2": 12.7, "resistivity_times_mean_free_path_along_worst_axis_1e-16_ohm_m2": 242}, "structure": {"cell": {"a": 3.83, "c": 16.703}, "sites": [["La", "1a", 0, 0, 0], ["La", "2g", 0, 0, 0.2257], ["La", "2h", 0.5, 0.5, 0.3878], ["Ag", "1b", 0, 0, 0.5], ["Ag", "2h", 0.5, 0.5, 0.1162]], "relaxed_in": "r²SCAN", "starting_structure": "a calculated one from the Alexandria database"}, "ground_state": {"method": "r²SCAN", "program": "dft", "energy_above_hull_meV_per_atom": 5, "magnetic_order": "antiferromagnetic", "kind_of_order_is_decided_in_this_method": false}, "notes_on_the_results": {"notes": ["The plasma frequency is 3.79 eV in the ab plane and 0.77 along c, with a root mean square of 3.12. On their own k-mesh, these sums have 0.96 states per eV and atom at the Fermi level.", "The resistivity times λ is 12.7 × 10⁻¹⁶ Ω m² in the ab plane and 242 along c, with a harmonic mean of 18.6.", "The remaining notes are on the crystal's structure and ground state.", "The magnetic order is undecided, since the lowest states are too close to rank with confidence."]}, "run_times": {"this_property": ["r²SCAN single point with band energies, 11 runs (16 atoms, 196 k-points, spin-polarised): from 40 s (bands at 28 k-points) to 3.7 min (bands at 320 k-points) on 16 vCPUs (AMD EPYC), summing to 24 min.", "BoltzTraP2, band interpolation and Boltzmann transport, 5 runs (16 atoms, 26 bands): from 6 s (28 irreducible k-points) to 13 s (819 irreducible k-points) on 4 vCPUs (AMD EPYC), summing to 40 s.", "Together these used 6.5 vCPU-hours."]}}